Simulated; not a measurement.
{"formula": "Cu2ZnGeS4", "space_group": "I-4", "property": "relaxed structure and ground state", "method": {"name": "LDA", "program": "dft", "in_general": "The crystal is relaxed with density functional theory in a plane-wave PAW code, using LDA, the local density approximation, with spin. DFT starts from a learned potential's guess (PET-MAD or PET-OMat) where that lies near the starting structure, and from the starting structure too where the guess goes far. A few collinear magnetic orders are tried wherever a moment survives, and the relaxation keeps the starting symmetry unless such an order lowers it. All this is at 0 K, for perfectly ordered crystals, without zero-point energy, spin–orbit coupling, a Hubbard U or long-range dispersion forces.", "caveats": ["Its PAW files were made for PBE, and in tests two programs' LDA formation energies typically differed by 0.01 eV per atom, and by 0.02 in oxides."]}, "structure": {"cell": {"a": 5.211, "c": 10.378}, "sites": [["Cu", "2a", 0, 0, 0], ["Cu", "2c", 0, 0.5, 0.25], ["Zn", "2b", 0, 0, 0.5], ["Ge", "2d", 0, 0.5, 0.75], ["S", "8g", 0.2452, 0.245, 0.874]], "relaxed_in": "LDA", "starting_structure": "a calculated one from the Materials Cloud three-dimensional crystals database, as copied in the data set Massive Atomic Diversity", "before_relaxation": {"space_group": "I-4", "cell": {"a": 5.267, "c": 10.484}, "sites": [["Cu", "2a", 0, 0, 0], ["Cu", "2c", 0, 0.5, 0.25], ["Zn", "2b", 0, 0, 0.5], ["Ge", "2d", 0, 0.5, 0.75], ["S", "8g", 0.2442, 0.2461, 0.8736]]}}, "values": {"volume_Å3_per_atom": 17.62, "density_g_per_cm3": 4.63, "formation_energy_eV_per_atom": -0.514, "band_gap_eV": 0.67, "least_direct_gap_eV": 0.67, "magnetic_order": "none"}, "notes_on_the_results": {"notes": ["Relaxed Cu₂ZnGeS₄: space group I-4, 8 atoms in the primitive cell, 17.62 Å³ per atom, 4.63 g/cm³", "Neighbours: Cu1 has 4 S at 2.23 Å [CuS₄ tetrahedron]. Cu2 has 4 S at 2.25 Å [CuS₄ tetrahedron]. Zn has 4 S at 2.29 Å [ZnS₄ tetrahedron]. Ge has 4 S at 2.25 Å [GeS₄ tetrahedron]. S has 2 Cu at 2.23 and 2.25 Å, 1 Ge at 2.25 Å and 1 Zn at 2.29 Å. The shortest Cu–Cu distance is 3.68 Å, Cu–Zn 3.68 Å, Cu–Ge 3.68 Å and Zn–Ge 3.68 Å.", "Formation energy: −0.514 eV per atom, from fcc Cu (space group Fm-3m), hcp Zn (space group P6_3/mmc), Ge (space group Fd-3m) and orthorhombic S₈ (space group Fddd).", "Magnetism: no moments survive from a start with parallel spins.", "Band gap (LDA): 0.67 eV, direct, at Γ."]}, "run_times": {"this_calculation": ["LDA single point, 3 runs (8 atoms): from 5 s (75 k-points, spin-polarised) to 8 s (256 k-points) on 4 vCPUs (AMD EPYC), summing to 20 s.", "LDA relaxation (8 atoms, 128 k-points, 5 steps): 13 s on 4 vCPUs (Intel Xeon).", "LDA single point with band energies, 2 runs (8 atoms, 144 k-points): 15 s (bands at 3 k-points) and 19 s (bands at 126 k-points) on 4 vCPUs.", "Together these used 4.5 vCPU-minutes."]}}